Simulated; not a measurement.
{"series": "on bare Ru(0001): TaL₅ dissociates at its bond to L", "what_changes": "the ligand L", "about": "These values are gathered from the members' own records, and the series may have further members that aren't given here. A pair of members is compared in the methods that have both. The methods disagree on it if two put it in opposite orders, each by more than any stated margin, and it's otherwise too close to tell if one is within that margin. Signs are counted likewise. A percentage is null where the mean size is within the margin. Agreement between methods doesn't show that they're right.", "quantities": [{"quantity": "the adsorption energy, in eV", "methods_and_checks": ["Plane-wave PAW DFT on slabs in the DFT code, with no zero-point terms. A learned potential proposed the structures, r²SCAN+rVV10 converged them, and any other method is a single point on those. This sort of step missed our check against measurements. Against 10 barriers from the gas to the dissociation of H₂, CH₄ and NH₃ on elemental metals, derived from experiments, r²SCAN+rVV10 was off by 0.34 eV on average (55% of their mean size), and too low in 9. Of 24 differences over 0.3 eV between those cases, r²SCAN+rVV10 had the right sign in 24, and was off by 0.26 eV (35%) on average. Most of the references are for a rigid face, where ours relaxes. That of H₂ on Ru is on the way in from the gas, where ours is a later saddle. No precursor was checked. RPBE has no dispersion term, so can put a state that dispersion binds, as it does a large adsorbed molecule, far too high. The methods' agreement is therefore also counted without it."], "members": [{"member": "Cl", "r²SCAN+rVV10": -4.08, "rev-vdW-DF2": -3.48, "RPBE": -1.25}, {"member": "NMe₂", "note": "Its own record lists a doubt.", "r²SCAN+rVV10": -2.38, "rev-vdW-DF2": -1.64, "RPBE": 2.52}], "agreement": {"margin": 0.03, "all methods but RPBE": {"on_each_member's_sign": {"agree": 2, "disagree": 0}, "on_each_pair's_order": {"agree": 1, "disagree": 0}}, "all methods": {"on_each_member's_sign": {"agree": 1, "disagree": 1}, "on_each_pair's_order": {"agree": 1, "disagree": 0}}, "rev-vdW-DF2 against r²SCAN+rVV10": {"on_each_member's_sign": {"agree": 2, "disagree": 0}, "on_each_pair's_order": {"agree": 1, "disagree": 0}, "mean_difference": 0.67, "mean_absolute_difference_as_percent_of_the_mean_size": 20.7, "mean_absolute_difference_in_changes_between_members_as_percent_of_their_mean_size": 8.2}, "RPBE against r²SCAN+rVV10": {"on_each_member's_sign": {"agree": 1, "disagree": 1}, "on_each_pair's_order": {"agree": 1, "disagree": 0}, "mean_difference": 3.87, "mean_absolute_difference_as_percent_of_the_mean_size": 119.7, "mean_absolute_difference_in_changes_between_members_as_percent_of_their_mean_size": 121.8}}}, {"quantity": "the reaction energy, in eV", "methods_and_checks": ["Plane-wave PAW DFT on slabs in the DFT code, with no zero-point terms. A learned potential proposed the structures, r²SCAN+rVV10 converged them, and any other method is a single point on those. This sort of step missed our check against measurements. Against 10 barriers from the gas to the dissociation of H₂, CH₄ and NH₃ on elemental metals, derived from experiments, r²SCAN+rVV10 was off by 0.34 eV on average (55% of their mean size), and too low in 9. Of 24 differences over 0.3 eV between those cases, r²SCAN+rVV10 had the right sign in 24, and was off by 0.26 eV (35%) on average. Most of the references are for a rigid face, where ours relaxes. That of H₂ on Ru is on the way in from the gas, where ours is a later saddle. No precursor was checked. RPBE has no dispersion term, so can put a state that dispersion binds, as it does a large adsorbed molecule, far too high. The methods' agreement is therefore also counted without it."], "members": [{"member": "Cl", "r²SCAN+rVV10": -4.8, "rev-vdW-DF2": -4.12, "RPBE": -1.91}, {"member": "NMe₂", "note": "Its own record lists a doubt.", "r²SCAN+rVV10": -3.79, "rev-vdW-DF2": -2.97, "RPBE": 1.26}], "agreement": {"margin": 0.03, "all methods but RPBE": {"on_each_member's_sign": {"agree": 2, "disagree": 0}, "on_each_pair's_order": {"agree": 1, "disagree": 0}}, "all methods": {"on_each_member's_sign": {"agree": 1, "disagree": 1}, "on_each_pair's_order": {"agree": 1, "disagree": 0}}, "rev-vdW-DF2 against r²SCAN+rVV10": {"on_each_member's_sign": {"agree": 2, "disagree": 0}, "on_each_pair's_order": {"agree": 1, "disagree": 0}, "mean_difference": 0.75, "mean_absolute_difference_as_percent_of_the_mean_size": 17.5, "mean_absolute_difference_in_changes_between_members_as_percent_of_their_mean_size": 13.9}, "RPBE against r²SCAN+rVV10": {"on_each_member's_sign": {"agree": 1, "disagree": 1}, "on_each_pair's_order": {"agree": 1, "disagree": 0}, "mean_difference": 3.97, "mean_absolute_difference_as_percent_of_the_mean_size": 92.4, "mean_absolute_difference_in_changes_between_members_as_percent_of_their_mean_size": 213.9}}}]}